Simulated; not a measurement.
{"formula": "InTe", "space_group": "Fm-3m", "property": "relaxed structure and ground state", "method": {"name": "r²SCANh", "program": "dft", "in_general": "The crystal is relaxed with density functional theory in a plane-wave PAW code, using r²SCANh, a hybrid of r²SCAN with a tenth of exact exchange, with spin. DFT starts from a learned potential's guess (PET-MAD or PET-OMat) where that lies near the starting structure, and from the starting structure too where the guess goes far. A few collinear magnetic orders are tried wherever a moment survives, and the relaxation keeps the starting symmetry unless such an order lowers it. All this is at 0 K, for perfectly ordered crystals, without zero-point energy, spin–orbit coupling, a Hubbard U or long-range dispersion forces. Here r²SCAN relaxes each crystal first and searches its magnetic orders. r²SCANh then relaxes it again on a coarser k-mesh, and its energy is corrected to the usual mesh by the change that r²SCAN shows between the two. That leaves an error of about 2 meV per atom in an insulator, and up to 20 in a metal. Where both functionals give a crystal no moments and a gap of over 0.15 eV, and r²SCAN shows that the coarser mesh displaces its structure, that is corrected in the same way."}, "notes": ["r²SCANh began from r²SCAN's result, and ran on a coarser k-mesh. Its energy is corrected to the usual mesh by the change that r²SCAN shows between the two, which in a metal leaves it uncertain by 5 to 20 meV per atom."], "values": {"volume_Å3_per_atom": 30.09, "density_g_per_cm3": 6.69, "formation_energy_eV_per_atom": -0.395, "band_gap_eV": 0.0, "magnetic_order": "none"}, "structure": {"cell": {"a": 6.22}, "sites": [["In", "4a", 0, 0, 0], ["Te", "4b", 0.5, 0.5, 0.5]], "relaxed_in": "r²SCANh", "starting_structure": "a measured one from the Crystallography Open Database", "before_relaxation": {"space_group": "Fm-3m", "cell": {"a": 6.16}, "sites": [["In", "4a", 0, 0, 0], ["Te", "4b", 0.5, 0.5, 0.5]]}}, "measured": ["Measured at an unlisted temperature: a = 6.160 Å (Science 147, 1569, 1965; COD 1539306). That crystal was made under high pressure. The relaxed volume is 3.0% larger."], "notes_on_the_results": {"notes": ["Relaxed InTe: space group Fm-3m, 2 atoms in the primitive cell, 30.09 Å³ per atom, 6.69 g/cm³", "Neighbours: In has 6 Te at 3.11 Å [InTe₆ octahedron]. Te has 6 In at 3.11 Å.", "Formation energy: −0.395 eV per atom, from tetragonal In (space group I4/mmm) and trigonal Te (space group P3_121).", "Magnetism: no moments.", "r²SCAN had relaxed the crystal to 30.23 Å³ per atom.", "Band gap (r²SCANh): none, so it is a metal."]}, "run_times": {"this_calculation": ["r²SCAN single point, 5 runs (2 atoms): from 3 s (5×5×5 k-mesh, spin-polarised) to 6 s (15×15×15 k-mesh) on 4 vCPUs (AMD EPYC), summing to 22 s.", "r²SCAN relaxation, 3 runs (2 atoms, 4 steps): from 7 s to 10 s (both of those: 12×12×12 k-mesh, spin-polarised) on 4 vCPUs, summing to 24 s.", "r²SCANh relaxation (2 atoms, 9×9×9 k-mesh, 3 steps): 74 s on 16 vCPUs (Intel Xeon).", "Together these used 23 vCPU-minutes."]}}